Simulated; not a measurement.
{"formula": "CeIr3", "space_group": "R-3m", "property": "a calculation that gave no result", "of": {"calculation": "magnetocrystalline anisotropy", "settings": {"functional": "r2SCAN", "self-consistent": false}}, "method": {"name": "magnetocrystalline anisotropy, for the crystal as relaxed in r²SCAN", "program": "dft"}, "notes": ["The remaining notes are on the crystal's structure and ground state.", "r²SCAN leaves the 4f electron of trivalent Ce at the Fermi level, which can make an insulator a metal. A partly filled 4f shell has several states in r²SCAN, and a calculation can end in one that is up to 0.1 eV per atom above the lowest."], "caution": "The crystal's structure or ground state is in some doubt; see the notes after the results.", "structure": {"cell": {"a": 5.291, "c": 26.413}, "sites": [["Ce", "3a", 0, 0, 0], ["Ce", "6c", 0, 0, 0.1384], ["Ir", "3b", 0, 0, 0.5], ["Ir", "6c", 0, 0, 0.3333], ["Ir", "18h", 0.1663, 0.8337, 0.2511]], "relaxed_in": "r²SCAN", "starting_structure": "a measured one from the Crystallography Open Database"}, "ground_state": {"method": "r²SCAN", "program": "dft", "energy_above_hull_meV_per_atom": 0, "magnetic_order": "ferromagnetic", "kind_of_order_is_decided_in_this_method": false}, "notes_on_the_results": {"notes": ["The anisotropy is not settled, since the spins' response to spin–orbit coupling could not be solved.", "The remaining notes are on the crystal's structure and ground state.", "The magnetic order is undecided, since the lowest states are too close to rank with confidence. DFT often gives a metal weak moments that the real one lacks, so this one's may not be real."]}, "run_times": {"this_calculation": ["r²SCAN single point with force-theorem magnetic anisotropy, stopped by an error (12 atoms, 196 k-points, spin-polarised): 56 s on 16 vCPUs (AMD EPYC)."]}}